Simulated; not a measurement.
{"formula": "Gd2RuPt", "space_group": "P4/mmm", "property": "optical response and colour of a metal", "method": {"name": "r²SCAN", "program": "dft", "known_error": "In our tests on 21 metals, its reflectance near 633 nm missed the measured one by 4 percentage points in the median, but by 19 to 28 in copper, TiN and AuAl₂, and in an earlier test by 38 in VN."}, "notes": ["The spectrum is that of independent particles, without local fields or spin–orbit coupling. The free electrons' damping isn't calculated, but taken as 0.1 eV. The transitions between bands are smeared by 0.1 eV, and their lifetimes, which would smooth peaks and dips, are left out.", "A reflectance is a flat surface's at normal incidence, and the colour is that of its mirror reflection in daylight. They and ε are means over polarisations. The film is free-standing and has that mean ε, and the sunlight is AM1.5G. The sphere is far smaller than the wavelength, and a value for a range is a mean over photon energy.", "These are the figures of the magnetic order that is given, and can change much with that order. The plasma energy and colour can be far off if the moments are false. r²SCAN misplaces the f levels of Gd, so the transitions from or to them are unreliable.", "The lowest plasmon is taken as the first energy at which ε₁ rises through zero with an ε₂ under 2, or under 5 if that zero is sharp. The strongest peak of energy loss can lie far higher. Over 8 eV ε₁ often grazes zero, so the plasmon can be many eV wide, and another zero could have counted. Its energy hasn't been tested against measurement.", "The remaining notes are on the crystal's structure and ground state.", "r²SCAN can give a metal moments that are too large, or that the real one lacks, and can choose the wrong order."], "caution": "The crystal's structure or ground state is in some doubt; see the notes after the results.", "structure": {"cell": {"a": 3.477, "c": 6.889}, "sites": [["Gd", "2g", 0, 0, 0.244], ["Ru", "1c", 0.5, 0.5, 0], ["Pt", "1d", 0.5, 0.5, 0.5]], "relaxed_in": "r²SCAN", "starting_structure": "a calculated one from the Open Quantum Materials Database"}, "values": {"unscreened_plasma_energy_of_free_electrons_eV": 3.63, "least_unscreened_plasma_energy_over_polarisations_eV": 3.23, "polarisation_of_plasmon_and_onset": "along c", "lowest_plasmon_eV": 11.99, "interband_onset_eV": null, "reflectance_percent": {"450 nm": 46, "550 nm": 54, "633 nm": 56, "650 nm": 56}, "permittivity_at_633_nm": {"ε1": -2.2, "ε2": 21}, "interband_ε2": {"0.5 eV": 80, "0.75 eV": 55, "1 eV": 40, "1.25 eV": 32, "1.5 eV": 25, "2 eV": 20, "3 eV": 13, "5 eV": 8.3}, "plasmonic_quality_−ε1/ε2_at_633_nm": 0.1, "colour_CIELAB": {"L*": 78, "a*": -1, "b*": 7, "C*": 7}, "sunlight_absorbed_by_an_opaque_piece_percent": 41, "daylight_through_a_10_nm_film_percent": 25, "width_of_hyperbolic_range_eV": 0.0, "absorption_of_a_small_sphere_in_water_um2_per_um3": {"400 to 700 nm": 17, "700 to 1350 nm": 4.9}, "mean_interband_ε2_from_800_to_2500_nm": 44}, "ground_state": {"method": "r²SCAN", "program": "dft", "energy_above_hull_meV_per_atom": 9, "magnetic_order": "ferrimagnetic"}, "notes_on_the_results": {"notes": ["The free electrons' plasma energy is 3.63 eV (3.2 across c and 4.3 along c). The plasmon is given for light polarised along c, where the crystal conducts best. That polarisation's ε₁ first rises through zero at 2.53 eV, but with an ε₂ of 11 that is too damped to count as a plasmon. The lowest zero that is sharp, or has little loss, is the plasmon at 11.99 eV.", "Up to 8 eV, the mean ε₂ of the transitions between bands has a local peak of 10 at 5.9 eV. For light polarised along c, the ε₂ of the transitions between bands is already over 1 at 0.3 eV, the lowest energy that is looked at, so no onset is given. A clear window, in which it stays under 1 just above the plasmon, is looked for only where the plasmon lies under 5 eV.", "At 633 nm, depending on the polarisation, it reflects 58% across c and 53% along c, a contrast of 5 points.", "The absorption of a small sphere of it in water has no strong, clear peak between 0.5 and 5 eV, but rises to 58 μm² per μm³ by 5 eV. The sphere's plasmon needs ε₁ near −3.5 and a small ε₂.", "From 2.54 eV to 3.55 eV, ε₁ is negative for one polarisation and positive for another, and that is the widest of several such stretches. But to count as hyperbolic it has to be larger in size than ε₂ in both, and no such range is 0.05 eV wide. Within that stretch it comes nearest at 2.67 eV, where ε is −1.4 + 14i across c and 1.1 + 11i along c.", "The remaining notes are on the crystal's structure and ground state.", "Learned potentials relaxed some other structures of this formula and put them higher, and DFT didn't calculate them, so one may still be lower."]}, "run_times": {"this_property": ["r²SCAN single point with independent-particle optics (4 atoms, 2,560 k-points, 1,280-point k-mesh for the optics, 103 bands, k·p interpolation between the k-points, spin-polarised): 3.2 min on 4 vCPUs (Intel Xeon)."]}}